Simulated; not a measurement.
{"formula": "YTa3N6", "space_group": "P2_1/m", "property": "surface energy and band edges", "of": {"face": "(0 0 1)", "terminations": ["half a plane of Y, with N at 0.31 Å beneath it as cut", "half a plane of Y, with N at 0.85 Å beneath it as cut"]}, "method": {"name": "r²SCAN on a slab", "program": "dft"}, "notes": ["The cut leaves half of one plane on each side, and a face that ends in a whole plane can have very different values.", "The slab's two sides differ, so its energy and stress are their means, and any pair of numbers is in the order of the terminations.", "The slab is bare and stoichiometric. A learned potential (PET-OMat) chose its cut.", "The values leave out spin–orbit coupling."], "caution": "Some of these results are doubtful; see the notes after them.", "structure": {"cell": {"a": 8.531, "b": 3.151, "c": 8.862, "beta": 107.64}, "sites": [["Y", "2e", 0.0761, 0.25, 0.1959], ["Ta", "2e", 0.1641, 0.25, 0.5853], ["Ta", "2e", 0.4849, 0.25, 0.3273], ["Ta", "2e", 0.6807, 0.25, 0.0098], ["N", "2e", 0.1389, 0.25, 0.9496], ["N", "2e", 0.3866, 0.25, 0.5332], ["N", "2e", 0.4719, 0.25, 0.0956], ["N", "2e", 0.6928, 0.25, 0.767], ["N", "2e", 0.7542, 0.25, 0.2732], ["N", "2e", 0.9259, 0.25, 0.5918]], "relaxed_in": "r²SCAN", "starting_structure": "a calculated one from the Alexandria database", "slab": {"atoms": 120, "thickness_A": 25.3, "surface_cell": {"a": 6.3, "b": 8.53, "gamma": 90.0}}}, "values": {"mean_surface_energy_J_per_m2": null, "ionisation_energy_eV": null, "electron_affinity_eV": null}, "ground_state": {"method": "r²SCAN", "program": "dft", "energy_above_hull_meV_per_atom": 58, "magnetic_order": "none"}, "notes_on_the_results": {"notes": ["As cut, the slab seems to have an electric field inside, from a polar cut or from charge that passes between its sides, and it wasn't relaxed. Another termination of this face needn't have one. Such a field tilts a slab's levels, and makes its energy depend on its thickness. So its figures are unreliable, and none is given as a value.", "The cut breaks 14.9 Y–N (2.40 to 3.03 Å) and 11.2 Ta–N (2.02 to 2.23 Å) bonds per nm², besides 1.9 Y–N (3.34 Å) contacts, for the two new faces together.", "The remaining notes are on the crystal's structure and ground state.", "At its size, the gap in r²SCAN is typically 20 to 40% too narrow, by our tests, and can be under half the real one."], "on_the_method": {"known_error": "None applies, since it gives no value."}}, "run_times": {"this_property": ["The learned potential PET-OMat, first guess at the structure, which DFT may not use (20 atoms): 14 s on 4 vCPUs (AMD EPYC).", "The learned potential PET-OMat, screening and relaxations of candidate slabs, 3 runs (at most 128 atoms): from 2.6 min (1 face) to 8.8 min (13 faces) on 16 vCPUs (AMD EPYC), summing to 14 min.", "r²SCAN relaxation in a fixed cell (80 atoms, 7 k-points, cell with vacuum, 9 steps): 48 s on 16 vCPUs (AMD EPYC).", "r²SCAN single point (80 atoms, 18 k-points, cell with vacuum): 4 s on one H100 GPU.", "r²SCAN single point (20 atoms, 216 k-points): 36 s on 4 vCPUs (Intel Xeon Platinum 8488C).", "r²SCAN single point, 2 runs: 40 s (40 atoms, 504 k-points) and 60 s (20 atoms, 1,080 k-points) on 16 vCPUs.", "r²SCAN relaxation in a fixed cell, 4 runs (cell with vacuum): from 28 s (40 atoms, 21 k-points, 8 steps) to 77 s (80 atoms, 12 k-points, 10 steps) on 16 vCPUs (AMD EPYC), summing to 3.5 min.", "r²SCAN single point, 11 runs: from 9 s (20 atoms, 135 k-points) to 6.2 min (120 atoms, 63 k-points, cell with vacuum) on 16 vCPUs (AMD EPYC), summing to 16 min.", "r²SCAN single point (40 atoms, 12 k-points, cell with vacuum): 38 s on 4 vCPUs (AMD EPYC).", "r²SCAN single point with band energies, 2 runs (cell with vacuum): 47 s (60 atoms, 27 k-points, bands at 23 k-points) and 2.3 min (120 atoms, 18 k-points, bands at 16 k-points) on 16 vCPUs (AMD EPYC).", "r²SCAN single point with band energies, 2 runs (20 atoms, bands at 1 k-point): 13 s (70 k-points) and 16 s (108 k-points) on 4 vCPUs (AMD EPYC).", "HSE06 single point with band energies (20 atoms, 70 k-points, bands at 1 k-point): 25 s on 16 vCPUs (AMD EPYC).", "HSE06 single point (20 atoms, 70 k-points): 2.1 min on 16 vCPUs (AMD EPYC).", "HSE06 single point, 2 runs (cell with vacuum): 78 s (40 atoms, 12 k-points) and 3.4 min (80 atoms, 6 k-points) on 16 vCPUs (AMD EPYC).", "Together these used 13 vCPU-hours and 4 s of an H100.", "These runs were for 5 cuts of its faces together."]}}